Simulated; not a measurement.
{"formula": "Zr4SnS8", "space_group": "R-3m", "property": "Mössbauer parameters", "of": {"nucleus": "119Sn"}, "method": {"name": "r²SCAN", "program": "dft", "known_error": "In our tests its isomer shifts missed 27 measured ones by 0.12 mm/s on average, and its splittings were typically a quarter off, and too large for tin(II)."}, "notes": ["The parameters are for atoms at rest. Velocities are for the γ ray of 23.87 keV. The splitting has the sign of eQVzz, for the excited level's tabulated quadrupole moment Q of −132 mb (Stone, IAEA, INDC(NDS)-0833, 2021).", "The isomer shift is against CaSnO₃ or SnO₂, from the density at the nucleus by a straight line that is fitted to the measured shifts of 27 sites. How well it ranks similar crystals hasn't been tested.", "Spin–orbit coupling is left out, which can move the gradients at and beside Sn. In our tests it moved some heavy elements' by next to nothing, and Bi's in Bi₂Se₃ by over half."], "structure": {"cell": {"a": 7.28, "c": 20.547}, "sites": [["Zr", "3a", 0, 0, 0], ["Zr", "9e", 0.5, 0, 0], ["Sn", "3b", 0, 0, 0.5], ["S", "6c", 0, 0, 0.2621], ["S", "18h", 0.1669, 0.8331, 0.0744]], "relaxed_in": "r²SCAN", "starting_structure": "a calculated one from the Alexandria database"}, "values": {"sites": {"Sn": {"isomer_shift_mm_per_s": 3.91, "quadrupole_splitting_mm_per_s": 0.2, "Vzz_1e21_V_per_m2": -2.4, "asymmetry": 0, "Vzz_axis": "along c"}}}, "ground_state": {"method": "r²SCAN", "program": "dft", "energy_above_hull_meV_per_atom": 65, "magnetic_order": "none"}, "notes_on_the_results": {"notes": ["By Löwdin's projections, Sn's valence shell holds 1.86 s and 1.44 p electrons, of which the p orbital along the axis of Vzz holds 0.51 electrons, and the two across it 0.47 each on average. These counts move charge from anions to cations, so they compare only between sites with like neighbours, and to about 0.03 electron. In our tests an imbalance of under 0.2 electron followed the gradient poorly. In a few test crystals an s electron was worth about +3.6 mm/s of shift, and a p electron −0.4."]}, "run_times": {"this_property": ["r²SCAN single point with electric field gradients, 2 runs (13 atoms): 7 s (7×7×7 k-mesh) and 10 s (9×9×9 k-mesh) on 16 vCPUs (AMD EPYC).", "r²SCAN single point (13 atoms, 7×7×7 k-mesh): 10 s on 16 vCPUs (AMD EPYC).", "Together these used 7.2 vCPU-minutes."]}}